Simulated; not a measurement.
{"material": "amorphous Hf₀.₉Zr₀.₁O₂ on GaN", "family": "amorphous insulators on GaN and silicon carbide", "design": {"channel": "GaN", "host": "Hf", "guest": "Zr", "share": 0.1, "nitrogen": 0}, "what": "one periodic stack of amorphous Hf₀.₉Zr₀.₁O₂ and GaN(0001), with two interfaces", "formula": "Ga120Hf32Zr3H18N120O79", "method": "Quenched from the melt with the learned potential PET-MAD, and partly relaxed in r²SCAN with the channel's inner planes held. The barriers use this stack's line-up, HSE06 edges for the channel, and dielectric-dependent PBE0 edges for the vibrating glass. The channel is two mirrored halves, whose backs are capped with hydrogen and face each other across a gap.", "check_against_measurements": {"summary": "Barriers for holes were compared with 18 photoemission values from three groups, mostly of simple oxides on GaN. A change of insulator within one group's values was 0.63 eV off, against 1.03 eV for predicting no change, but among the metal oxides alone it was hardly better than predicting no change. Barriers for electrons failed the same check (1.6 eV off, no better than no change), and oxynitrides, the interface's own dipole and the other properties are unchecked.", "properties": {"barrier for holes": {"bar": "missed, with an error in a change of 0.63 eV, where 0.5 was allowed and predicting no change gives 1.03", "least_change_taken_as_resolved": "0.65 eV"}}, "failed": {"barrier for electrons": "an error in a change of 1.63 eV, against a bar of 0.50 and 1.60 for predicting no change"}}, "known_limit": "Against 12 measured cases on GaN and SiC, ten of this method's conduction edges were within about 0.8 eV, as often high as low. MgO's was about 3 eV too low, and that of an oxide of Al and Ti 1.5 eV too high. So a change in the barrier for electrons between insulators was no better than predicting none.", "caveats": ["By our own rule, a cell is partly crystallised if its cations' strongest Bragg peak is over half a perfect crystal's. Glassy ones have 0.15 to 0.4 of it, and some lie between.", "The hybrid's gaps of these glasses can miss those of real films by about 2 eV either way. Silica's is 9.9 eV against a measured 8.9 (Afanas'ev and Stesmans, 2000), and MgO's barriers on GaN are 2.3 eV for holes and 0.1 for electrons, against a measured 1.2 and 2.8 (Supardan and colleagues, 2019)."], "against_photoemission": "This very pair wasn't compared. In the check's HfO₂ on GaN, the barrier for holes is 0.31 eV above the median of 2 series of measurements (whose values span 1.3 eV). This design may miss by another amount.", "quench_ps": 13.8, "partly_crystallised": false, "strongest_bragg_peak_of_the_cations": 0.212, "barriers_ev": {"electrons": 2.148, "holes": 0.823}, "r2scan_gap_at_one_k_point_ev": 2.209, "largest_force_left_ev_angstrom": 0.116, "structure_from_learned_potential": {"lattice_angstrom": [[9.567, 5.524, 0.0], [-9.567, 5.524, 0.0], [0.0, 0.0, 44.924]], "sites_fractional": [["Ga", 0.996, 0.4967, 0.6237], ["Ga", 0.1634, 0.8313, 0.6168], ["Ga", 0.9973, 0.0008, 0.6249], ["Ga", 0.1645, 0.334, 0.6251], ["Ga", 0.3332, 0.6643, 0.6216], ["Ga", 0.331, 0.1703, 0.6246], ["Ga", 0.4983, 0.4986, 0.6244], ["Ga", 0.6639, 0.8313, 0.6242], ["Ga", 0.4965, 0.997, 0.6243], ["Ga", 0.6663, 0.3334, 0.6255], ["Ga", 0.8267, 0.6594, 0.6269], ["Ga", 0.8276, 0.1629, 0.626], ["N", 0.1636, 0.6641, 0.6092], ["N", 0.3304, 0.0005, 0.6106], ["N", 0.1623, 0.1664, 0.6101], ["N", 0.3318, 0.4974, 0.6092], ["N", 0.4985, 0.8332, 0.6094], ["N", 0.5018, 0.3334, 0.6102], ["N", 0.666, 0.6658, 0.6105], ["N", 0.8296, 0.9986, 0.6101], ["N", 0.6624, 0.165, 0.6107], ["N", 0.8315, 0.4986, 0.6103], ["N", 0.9941, 0.829, 0.6115], ["N", 0.9953, 0.3295, 0.611], ["Ga", 0.1661, 0.6647, 0.5654], ["Ga", 0.3351, 0.0022, 0.566], ["Ga", 0.166, 0.167, 0.567], ["Ga", 0.3334, 0.4987, 0.5663], ["Ga", 0.5008, 0.8339, 0.5663], ["Ga", 0.5011, 0.3339, 0.5669], ["Ga", 0.6665, 0.6664, 0.5671], ["Ga", 0.8326, 0.0002, 0.567], ["Ga", 0.6671, 0.1672, 0.5672], ["Ga", 0.8325, 0.4997, 0.567], ["Ga", 0.9966, 0.8326, 0.5665], ["Ga", 0.9993, 0.3319, 0.5672], ["N", 0.0, 0.5, 0.5525], ["N", 0.1667, 0.8333, 0.5525], ["N", 0.0, 0.0, 0.5525], ["N", 0.1667, 0.3333, 0.5525], ["N", 0.3333, 0.6667, 0.5525], ["N", 0.3333, 0.1667, 0.5525], ["N", 0.5, 0.5, 0.5525], ["N", 0.6667, 0.8333, 0.5525], ["N", 0.5, 0.0, 0.5525], ["N", 0.6667, 0.3333, 0.5525], ["N", 0.8333, 0.6667, 0.5525], ["N", 0.8333, 0.1667, 0.5525], ["Ga", 0.0, 0.5, 0.5089], ["Ga", 0.1667, 0.8333, 0.5089], ["Ga", 0.0, 0.0, 0.5089], ["Ga", 0.1667, 0.3333, 0.5089], ["Ga", 0.3333, 0.6667, 0.5089], ["Ga", 0.3333, 0.1667, 0.5089], ["Ga", 0.5, 0.5, 0.5089], ["Ga", 0.6667, 0.8333, 0.5089], ["Ga", 0.5, 0.0, 0.5089], ["Ga", 0.6667, 0.3333, 0.5089], ["Ga", 0.8333, 0.6667, 0.5089], ["Ga", 0.8333, 0.1667, 0.5089], ["N", 0.1667, 0.6667, 0.4947], ["N", 0.3333, 1.0, 0.4947], ["N", 0.1667, 0.1667, 0.4947], ["N", 0.3333, 0.5, 0.4947], ["N", 0.5, 0.8333, 0.4947], ["N", 0.5, 0.3333, 0.4947], ["N", 0.6667, 0.6667, 0.4947], ["N", 0.8333, 1.0, 0.4947], ["N", 0.6667, 0.1667, 0.4947], ["N", 0.8333, 0.5, 0.4947], ["N", 0.0, 0.8333, 0.4947], ["N", 1.0, 0.3333, 0.4947], ["Ga", 0.1667, 0.6667, 0.4511], ["Ga", 0.3333, 1.0, 0.4511], ["Ga", 0.1667, 0.1667, 0.4511], ["Ga", 0.3333, 0.5, 0.4511], ["Ga", 0.5, 0.8333, 0.4511], ["Ga", 0.5, 0.3333, 0.4511], ["Ga", 0.6667, 0.6667, 0.4511], ["Ga", 0.8333, 1.0, 0.4511], ["Ga", 0.6667, 0.1667, 0.4511], ["Ga", 0.8333, 0.5, 0.4511], ["Ga", 0.0, 0.8333, 0.4511], ["Ga", 1.0, 0.3333, 0.4511], ["N", 0.0, 0.5, 0.4369], ["N", 0.1667, 0.8333, 0.4369], ["N", 0.0, 0.0, 0.4369], ["N", 0.1667, 0.3333, 0.4369], ["N", 0.3333, 0.6667, 0.4369], ["N", 0.3333, 0.1667, 0.4369], ["N", 0.5, 0.5, 0.4369], ["N", 0.6667, 0.8333, 0.4369], ["N", 0.5, 0.0, 0.4369], ["N", 0.6667, 0.3333, 0.4369], ["N", 0.8333, 0.6667, 0.4369], ["N", 0.8333, 0.1667, 0.4369], ["Ga", 0.0, 0.5, 0.3933], ["Ga", 0.1667, 0.8333, 0.3933], ["Ga", 0.0, 0.0, 0.3933], ["Ga", 0.1667, 0.3333, 0.3933], ["Ga", 0.3333, 0.6667, 0.3933], ["Ga", 0.3333, 0.1667, 0.3933], ["Ga", 0.5, 0.5, 0.3933], ["Ga", 0.6667, 0.8333, 0.3933], ["Ga", 0.5, 0.0, 0.3933], ["Ga", 0.6667, 0.3333, 0.3933], ["Ga", 0.8333, 0.6667, 0.3933], ["Ga", 0.8333, 0.1667, 0.3933], ["N", 0.1667, 0.6667, 0.3791], ["N", 0.3333, 1.0, 0.3791], ["N", 0.1667, 0.1667, 0.3791], ["N", 0.3333, 0.5, 0.3791], ["N", 0.5, 0.8333, 0.3791], ["N", 0.5, 0.3333, 0.3791], ["N", 0.6667, 0.6667, 0.3791], ["N", 0.8333, 1.0, 0.3791], ["N", 0.6667, 0.1667, 0.3791], ["N", 0.8333, 0.5, 0.3791], ["N", 0.0, 0.8333, 0.3791], ["N", 1.0, 0.3333, 0.3791], ["H", 0.3333, 1.0, 0.3563], ["H", 0.1667, 0.1667, 0.3563], ["H", 0.3333, 0.5, 0.3563], ["H", 0.5, 0.8333, 0.3563], ["H", 0.6667, 0.6667, 0.3563], ["H", 0.6667, 0.1667, 0.3563], ["H", 0.8333, 0.5, 0.3563], ["H", 0.0, 0.8333, 0.3563], ["H", 1.0, 0.3333, 0.3563], ["Ga", 0.9937, 0.4957, 0.9999], ["Ga", 0.163, 0.8293, 0.9991], ["Ga", 0.0019, 0.9971, 0.9965], ["Ga", 0.1657, 0.3325, 0.0007], ["Ga", 0.3331, 0.6664, 0.0017], ["Ga", 0.3322, 0.1653, 0.9998], ["Ga", 0.4978, 0.5, 0.0002], ["Ga", 0.6681, 0.8313, 0.0006], ["Ga", 0.4933, 0.993, 0.0008], ["Ga", 0.6622, 0.3298, 0.0019], ["Ga", 0.8301, 0.6621, 0.999], ["Ga", 0.8279, 0.1604, 0.0006], ["N", 0.1621, 0.6628, 0.0139], ["N", 0.3274, 0.9964, 0.0142], ["N", 0.165, 0.1651, 0.0132], ["N", 0.3302, 0.498, 0.0147], ["N", 0.5008, 0.8321, 0.0149], ["N", 0.4959, 0.3324, 0.0145], ["N", 0.6661, 0.6624, 0.0148], ["N", 0.8378, 0.9988, 0.0137], ["N", 0.6609, 0.1608, 0.0145], ["N", 0.8295, 0.4971, 0.0146], ["N", 0.9967, 0.8296, 0.0129], ["N", 0.9978, 0.3306, 0.014], ["Ga", 0.1657, 0.6663, 0.0576], ["Ga", 0.3323, 0.9995, 0.0577], ["Ga", 0.1661, 0.1659, 0.0572], ["Ga", 0.3331, 0.4996, 0.0581], ["Ga", 0.5007, 0.8335, 0.0581], ["Ga", 0.4992, 0.3334, 0.0579], ["Ga", 0.667, 0.6659, 0.0578], ["Ga", 0.8348, 0.9998, 0.0572], ["Ga", 0.666, 0.1656, 0.058], ["Ga", 0.8332, 0.5004, 0.0579], ["Ga", 0.9995, 0.8332, 0.0569], ["Ga", 0.9999, 0.3333, 0.0576], ["N", 0.0, 0.5, 0.0721], ["N", 0.1667, 0.8333, 0.0721], ["N", 0.0, 0.0, 0.0721], ["N", 0.1667, 0.3333, 0.0721], ["N", 0.3333, 0.6667, 0.0721], ["N", 0.3333, 0.1667, 0.0721], ["N", 0.5, 0.5, 0.0721], ["N", 0.6667, 0.8333, 0.0721], ["N", 0.5, 0.0, 0.0721], ["N", 0.6667, 0.3333, 0.0721], ["N", 0.8333, 0.6667, 0.0721], ["N", 0.8333, 0.1667, 0.0721], ["Ga", 0.0, 0.5, 0.1156], ["Ga", 0.1667, 0.8333, 0.1156], ["Ga", 0.0, 0.0, 0.1156], ["Ga", 0.1667, 0.3333, 0.1156], ["Ga", 0.3333, 0.6667, 0.1156], ["Ga", 0.3333, 0.1667, 0.1156], ["Ga", 0.5, 0.5, 0.1156], ["Ga", 0.6667, 0.8333, 0.1156], ["Ga", 0.5, 0.0, 0.1156], ["Ga", 0.6667, 0.3333, 0.1156], ["Ga", 0.8333, 0.6667, 0.1156], ["Ga", 0.8333, 0.1667, 0.1156], ["N", 0.1667, 0.6667, 0.1299], ["N", 0.3333, 1.0, 0.1299], ["N", 0.1667, 0.1667, 0.1299], ["N", 0.3333, 0.5, 0.1299], ["N", 0.5, 0.8333, 0.1299], ["N", 0.5, 0.3333, 0.1299], ["N", 0.6667, 0.6667, 0.1299], ["N", 0.8333, 1.0, 0.1299], ["N", 0.6667, 0.1667, 0.1299], ["N", 0.8333, 0.5, 0.1299], ["N", 0.0, 0.8333, 0.1299], ["N", 1.0, 0.3333, 0.1299], ["Ga", 0.1667, 0.6667, 0.1734], ["Ga", 0.3333, 1.0, 0.1734], ["Ga", 0.1667, 0.1667, 0.1734], ["Ga", 0.3333, 0.5, 0.1734], ["Ga", 0.5, 0.8333, 0.1734], ["Ga", 0.5, 0.3333, 0.1734], ["Ga", 0.6667, 0.6667, 0.1734], ["Ga", 0.8333, 1.0, 0.1734], ["Ga", 0.6667, 0.1667, 0.1734], ["Ga", 0.8333, 0.5, 0.1734], ["Ga", 0.0, 0.8333, 0.1734], ["Ga", 1.0, 0.3333, 0.1734], ["N", 0.0, 0.5, 0.1877], ["N", 0.1667, 0.8333, 0.1877], ["N", 0.0, 0.0, 0.1877], ["N", 0.1667, 0.3333, 0.1877], ["N", 0.3333, 0.6667, 0.1877], ["N", 0.3333, 0.1667, 0.1877], ["N", 0.5, 0.5, 0.1877], ["N", 0.6667, 0.8333, 0.1877], ["N", 0.5, 0.0, 0.1877], ["N", 0.6667, 0.3333, 0.1877], ["N", 0.8333, 0.6667, 0.1877], ["N", 0.8333, 0.1667, 0.1877], ["Ga", 0.0, 0.5, 0.2312], ["Ga", 0.1667, 0.8333, 0.2312], ["Ga", 0.0, 0.0, 0.2312], ["Ga", 0.1667, 0.3333, 0.2312], ["Ga", 0.3333, 0.6667, 0.2312], ["Ga", 0.3333, 0.1667, 0.2312], ["Ga", 0.5, 0.5, 0.2312], ["Ga", 0.6667, 0.8333, 0.2312], ["Ga", 0.5, 0.0, 0.2312], ["Ga", 0.6667, 0.3333, 0.2312], ["Ga", 0.8333, 0.6667, 0.2312], ["Ga", 0.8333, 0.1667, 0.2312], ["N", 0.1667, 0.6667, 0.2455], ["N", 0.3333, 1.0, 0.2455], ["N", 0.1667, 0.1667, 0.2455], ["N", 0.3333, 0.5, 0.2455], ["N", 0.5, 0.8333, 0.2455], ["N", 0.5, 0.3333, 0.2455], ["N", 0.6667, 0.6667, 0.2455], ["N", 0.8333, 1.0, 0.2455], ["N", 0.6667, 0.1667, 0.2455], ["N", 0.8333, 0.5, 0.2455], ["N", 0.0, 0.8333, 0.2455], ["N", 1.0, 0.3333, 0.2455], ["H", 0.3333, 1.0, 0.2682], ["H", 0.1667, 0.1667, 0.2682], ["H", 0.3333, 0.5, 0.2682], ["H", 0.5, 0.8333, 0.2682], ["H", 0.6667, 0.6667, 0.2682], ["H", 0.6667, 0.1667, 0.2682], ["H", 0.8333, 0.5, 0.2682], ["H", 0.0, 0.8333, 0.2682], ["H", 1.0, 0.3333, 0.2682], ["O", 0.4018, 0.2199, 0.8001], ["O", 0.2225, 0.8084, 0.7911], ["O", 0.7663, 0.6623, 0.81], ["O", 0.0081, 0.5095, 0.6648], ["O", 0.3237, 0.2393, 0.8543], ["O", 0.0073, 0.1675, 0.9126], ["Hf", 0.6895, 0.2031, 0.7617], ["Hf", 0.8023, 0.4599, 0.9303], ["O", 0.251, 0.4476, 0.7191], ["Hf", 0.6332, 0.1533, 0.6925], ["O", 0.7896, 0.2995, 0.7195], ["O", 0.8316, 0.6484, 0.9565], ["Hf", 0.3089, 0.8032, 0.9313], ["O", 0.06, 0.1856, 0.8031], ["O", 0.1676, 0.3392, 0.957], ["O", 0.1066, 0.532, 0.7907], ["O", 0.1822, 0.8339, 0.8983], ["Hf", 0.3441, 0.531, 0.9314], ["O", 0.4609, 0.9363, 0.9034], ["Hf", 0.5114, 0.3924, 0.8769], ["O", 0.3524, 0.3808, 0.7718], ["O", 0.8182, 0.2892, 0.7998], ["O", 0.9503, 0.049, 0.7282], ["Hf", 0.8654, 0.1282, 0.8123], ["O", 0.2132, 0.6029, 0.9112], ["Hf", 0.0781, 0.6055, 0.8784], ["O", 0.3361, 0.6763, 0.9608], ["O", 0.6877, 0.8214, 0.9614], ["O", 0.6532, 0.8237, 0.6657], ["O", 0.4568, 0.9799, 0.9596], ["Hf", 0.413, 0.5583, 0.7487], ["O", 0.4898, 0.527, 0.9598], ["O", 0.6282, 0.6797, 0.7625], ["O", 0.7738, 0.8128, 0.7154], ["O", 0.9384, 0.6314, 0.9053], ["O", 0.8963, 0.8663, 0.8487], ["O", 0.0339, 0.5361, 0.7215], ["O", 0.7863, 0.0887, 0.7662], ["O", 0.0529, 0.9996, 0.9562], ["O", 0.3902, 0.9871, 0.8455], ["Hf", 0.8992, 0.9964, 0.8825], ["Hf", 0.3478, 0.0114, 0.8017], ["O", 0.2563, 0.1824, 0.7214], ["O", 0.9574, 0.464, 0.9593], ["O", 0.9291, 0.3952, 0.904], ["Zr", 0.2623, 0.0325, 0.8686], ["O", 0.841, 0.8266, 0.9115], ["Hf", 0.6751, 0.7502, 0.8372], ["O", 0.8024, 0.6206, 0.6674], ["O", 0.5636, 0.5616, 0.8551], ["O", 0.6573, 0.3552, 0.8588], ["O", 0.1832, 0.3708, 0.6657], ["O", 0.0045, 0.6706, 0.8382], ["Hf", 0.4199, 0.2489, 0.7532], ["Hf", 0.9814, 0.8104, 0.8146], ["O", 0.1626, 0.9863, 0.8276], ["Hf", 0.5145, 0.9087, 0.8622], ["Hf", 0.9394, 0.4956, 0.8101], ["O", 0.3469, 0.1756, 0.9582], ["Hf", 0.3258, 0.3355, 0.6902], ["O", 0.4891, 0.9879, 0.6657], ["O", 0.4967, 0.4979, 0.6653], ["O", 0.7748, 0.5692, 0.7231], ["O", 0.7665, 0.9184, 0.8047], ["O", 0.3459, 0.6717, 0.7686], ["O", 0.5239, 0.0601, 0.7819], ["Hf", 0.8332, 0.9911, 0.6901], ["O", 0.6427, 0.9852, 0.7123], ["Zr", 0.201, 0.1787, 0.9283], ["O", 0.647, 0.3206, 0.9609], ["Zr", 0.0165, 0.8245, 0.9265], ["O", 0.2575, 0.0469, 0.7644], ["O", 0.3247, 0.3656, 0.9077], ["O", 0.3322, 0.1988, 0.6637], ["O", 0.9538, 0.8873, 0.7714], ["O", 0.3857, 0.1614, 0.9032], ["O", 0.9079, 0.1489, 0.8566], ["Hf", 0.7371, 0.5755, 0.7679], ["O", 0.9609, 0.43, 0.8506], ["O", 0.1589, 0.8131, 0.957], ["O", 0.8014, 0.1385, 0.667], ["O", 0.0994, 0.0116, 0.8967], ["O", 0.293, 0.7308, 0.715], ["Hf", 0.1582, 0.6955, 0.7523], ["O", 0.257, 0.6977, 0.8539], ["Hf", 0.7879, 0.9067, 0.7582], ["Hf", 0.6661, 0.6801, 0.9335], ["O", 0.688, 0.884, 0.8715], ["O", 0.5026, 0.7738, 0.828], ["O", 0.5033, 0.6727, 0.7108], ["O", 0.661, 0.0925, 0.8471], ["O", 0.68, 0.2425, 0.91], ["Hf", 0.2628, 0.2847, 0.8134], ["O", 0.8265, 0.1634, 0.9599], ["O", 0.4955, 0.4342, 0.7215], ["O", 0.5249, 0.1665, 0.7274], ["O", 0.5067, 0.6665, 0.9102], ["O", 0.6422, 0.3705, 0.7695], ["Hf", 0.5085, 0.1528, 0.9359], ["O", 0.1058, 0.8175, 0.729], ["O", 0.976, 0.9929, 0.6649], ["O", 0.9383, 0.6284, 0.7771], ["O", 0.6942, 0.3303, 0.667], ["Hf", 0.8566, 0.4817, 0.6962], ["Hf", 0.4759, 0.8186, 0.6917], ["Hf", 0.1002, 0.9871, 0.7368], ["O", 0.6412, 0.4849, 0.913], ["Hf", 0.772, 0.2723, 0.869], ["O", 0.2956, 0.4709, 0.8236], ["Hf", 0.298, 0.6428, 0.8145], ["Hf", 0.1773, 0.5374, 0.6917], ["O", 0.3278, 0.6738, 0.6621], ["Hf", 0.9779, 0.302, 0.9377], ["Hf", 0.6518, 0.6219, 0.6964]]}, "structure_after_r2scan": {"lattice_angstrom": [[9.567, 5.524, 0.0], [-9.567, 5.524, 0.0], [0.0, 0.0, 44.924]], "sites_fractional": [["Ga", 0.0009, 0.4999, 0.6245], ["Ga", 0.1672, 0.834, 0.6175], ["Ga", 0.0016, 0.0034, 0.6244], ["Ga", 0.1685, 0.3371, 0.6261], ["Ga", 0.3372, 0.6673, 0.6228], ["Ga", 0.3349, 0.1739, 0.6248], ["Ga", 0.5027, 0.5015, 0.6246], ["Ga", 0.6681, 0.8338, 0.6247], ["Ga", 0.5007, 0.0003, 0.6252], ["Ga", 0.671, 0.3361, 0.6261], ["Ga", 0.831, 0.662, 0.6266], ["Ga", 0.8318, 0.1657, 0.6261], ["N", 0.1681, 0.6669, 0.6097], ["N", 0.3345, 0.0033, 0.611], ["N", 0.1665, 0.1701, 0.6102], ["N", 0.3355, 0.5005, 0.6098], ["N", 0.5022, 0.836, 0.61], ["N", 0.5067, 0.3367, 0.6104], ["N", 0.6698, 0.6684, 0.6105], ["N", 0.833, 0.0011, 0.6101], ["N", 0.6661, 0.1674, 0.611], ["N", 0.836, 0.5005, 0.6104], ["N", 0.998, 0.8314, 0.6111], ["N", 0.9997, 0.3327, 0.6113], ["Ga", 0.1666, 0.6649, 0.5658], ["Ga", 0.3357, 0.0026, 0.5664], ["Ga", 0.1665, 0.1678, 0.5671], ["Ga", 0.3336, 0.4991, 0.5668], ["Ga", 0.5011, 0.8342, 0.5668], ["Ga", 0.5019, 0.3345, 0.5672], ["Ga", 0.6669, 0.6668, 0.5672], ["Ga", 0.8328, 0.0005, 0.5671], ["Ga", 0.6673, 0.1675, 0.5675], ["Ga", 0.833, 0.4998, 0.5672], ["Ga", 0.9972, 0.8327, 0.5666], ["Ga", 0.9999, 0.3323, 0.5675], ["N", 0.0, 0.5, 0.5525], ["N", 0.1667, 0.8333, 0.5525], ["N", 0.0, 0.0, 0.5525], ["N", 0.1667, 0.3333, 0.5525], ["N", 0.3333, 0.6667, 0.5525], ["N", 0.3333, 0.1667, 0.5525], ["N", 0.5, 0.5, 0.5525], ["N", 0.6667, 0.8333, 0.5525], ["N", 0.5, 0.0, 0.5525], ["N", 0.6667, 0.3333, 0.5525], ["N", 0.8333, 0.6667, 0.5525], ["N", 0.8333, 0.1667, 0.5525], ["Ga", 0.0, 0.5, 0.5089], ["Ga", 0.1667, 0.8333, 0.5089], ["Ga", 0.0, 0.0, 0.5089], ["Ga", 0.1667, 0.3333, 0.5089], ["Ga", 0.3333, 0.6667, 0.5089], ["Ga", 0.3333, 0.1667, 0.5089], ["Ga", 0.5, 0.5, 0.5089], ["Ga", 0.6667, 0.8333, 0.5089], ["Ga", 0.5, 0.0, 0.5089], ["Ga", 0.6667, 0.3333, 0.5089], ["Ga", 0.8333, 0.6667, 0.5089], ["Ga", 0.8333, 0.1667, 0.5089], ["N", 0.1667, 0.6667, 0.4947], ["N", 0.3333, 1.0, 0.4947], ["N", 0.1667, 0.1667, 0.4947], ["N", 0.3333, 0.5, 0.4947], ["N", 0.5, 0.8333, 0.4947], ["N", 0.5, 0.3333, 0.4947], ["N", 0.6667, 0.6667, 0.4947], ["N", 0.8333, 1.0, 0.4947], ["N", 0.6667, 0.1667, 0.4947], ["N", 0.8333, 0.5, 0.4947], ["N", 0.0, 0.8333, 0.4947], ["N", 1.0, 0.3333, 0.4947], ["Ga", 0.1667, 0.6667, 0.4511], ["Ga", 0.3333, 1.0, 0.4511], ["Ga", 0.1667, 0.1667, 0.4511], ["Ga", 0.3333, 0.5, 0.4511], ["Ga", 0.5, 0.8333, 0.4511], ["Ga", 0.5, 0.3333, 0.4511], ["Ga", 0.6667, 0.6667, 0.4511], ["Ga", 0.8333, 1.0, 0.4511], ["Ga", 0.6667, 0.1667, 0.4511], ["Ga", 0.8333, 0.5, 0.4511], ["Ga", 0.0, 0.8333, 0.4511], ["Ga", 1.0, 0.3333, 0.4511], ["N", 0.0, 0.5, 0.4369], ["N", 0.1667, 0.8333, 0.4369], ["N", 0.0, 0.0, 0.4369], ["N", 0.1667, 0.3333, 0.4369], ["N", 0.3333, 0.6667, 0.4369], ["N", 0.3333, 0.1667, 0.4369], ["N", 0.5, 0.5, 0.4369], ["N", 0.6667, 0.8333, 0.4369], ["N", 0.5, 0.0, 0.4369], ["N", 0.6667, 0.3333, 0.4369], ["N", 0.8333, 0.6667, 0.4369], ["N", 0.8333, 0.1667, 0.4369], ["Ga", 0.0, 0.5, 0.3933], ["Ga", 0.1667, 0.8333, 0.3933], ["Ga", 0.0, 0.0, 0.3933], ["Ga", 0.1667, 0.3333, 0.3933], ["Ga", 0.3333, 0.6667, 0.3933], ["Ga", 0.3333, 0.1667, 0.3933], ["Ga", 0.5, 0.5, 0.3933], ["Ga", 0.6667, 0.8333, 0.3933], ["Ga", 0.5, 0.0, 0.3933], ["Ga", 0.6667, 0.3333, 0.3933], ["Ga", 0.8333, 0.6667, 0.3933], ["Ga", 0.8333, 0.1667, 0.3933], ["N", 0.1667, 0.6667, 0.3791], ["N", 0.3333, 1.0, 0.3791], ["N", 0.1667, 0.1667, 0.3791], ["N", 0.3333, 0.5, 0.3791], ["N", 0.5, 0.8333, 0.3791], ["N", 0.5, 0.3333, 0.3791], ["N", 0.6667, 0.6667, 0.3791], ["N", 0.8333, 1.0, 0.3791], ["N", 0.6667, 0.1667, 0.3791], ["N", 0.8333, 0.5, 0.3791], ["N", 0.0, 0.8333, 0.3791], ["N", 1.0, 0.3333, 0.3791], ["H", 0.3333, 1.0, 0.3563], ["H", 0.1667, 0.1667, 0.3563], ["H", 0.3333, 0.5, 0.3563], ["H", 0.5, 0.8333, 0.3563], ["H", 0.6667, 0.6667, 0.3563], ["H", 0.6667, 0.1667, 0.3563], ["H", 0.8333, 0.5, 0.3563], ["H", 0.0, 0.8333, 0.3563], ["H", 1.0, 0.3333, 0.3563], ["Ga", 0.995, 0.4972, 0.9996], ["Ga", 0.1644, 0.831, 0.9992], ["Ga", 0.0036, 0.9979, 0.9967], ["Ga", 0.1668, 0.3339, 0.0014], ["Ga", 0.3347, 0.6681, 0.0019], ["Ga", 0.3346, 0.168, 0.0002], ["Ga", 0.4995, 0.5027, 0.9989], ["Ga", 0.6698, 0.8336, 0.9998], ["Ga", 0.4954, 0.9967, 0.0009], ["Ga", 0.6642, 0.3315, 0.0009], ["Ga", 0.8311, 0.6642, 0.9983], ["Ga", 0.8282, 0.161, 0.0017], ["N", 0.1634, 0.6642, 0.0139], ["N", 0.3287, 0.998, 0.0144], ["N", 0.1663, 0.1659, 0.0136], ["N", 0.3329, 0.5, 0.0147], ["N", 0.503, 0.8351, 0.0147], ["N", 0.4998, 0.3362, 0.0142], ["N", 0.6672, 0.6645, 0.0142], ["N", 0.839, 0.9992, 0.014], ["N", 0.6619, 0.1638, 0.0147], ["N", 0.8304, 0.499, 0.0141], ["N", 0.9978, 0.8302, 0.013], ["N", 0.9982, 0.332, 0.0144], ["Ga", 0.1657, 0.6664, 0.0575], ["Ga", 0.3323, 0.9996, 0.0577], ["Ga", 0.166, 0.1657, 0.0573], ["Ga", 0.3338, 0.4999, 0.0579], ["Ga", 0.5013, 0.8341, 0.0579], ["Ga", 0.5, 0.3343, 0.0575], ["Ga", 0.667, 0.666, 0.0573], ["Ga", 0.8349, 0.9995, 0.0573], ["Ga", 0.6658, 0.1663, 0.058], ["Ga", 0.833, 0.5006, 0.0575], ["Ga", 0.9993, 0.833, 0.0568], ["Ga", 1.0, 0.3336, 0.0578], ["N", 0.0, 0.5, 0.0721], ["N", 0.1667, 0.8333, 0.0721], ["N", 0.0, 0.0, 0.0721], ["N", 0.1667, 0.3333, 0.0721], ["N", 0.3333, 0.6667, 0.0721], ["N", 0.3333, 0.1667, 0.0721], ["N", 0.5, 0.5, 0.0721], ["N", 0.6667, 0.8333, 0.0721], ["N", 0.5, 0.0, 0.0721], ["N", 0.6667, 0.3333, 0.0721], ["N", 0.8333, 0.6667, 0.0721], ["N", 0.8333, 0.1667, 0.0721], ["Ga", 0.0, 0.5, 0.1156], ["Ga", 0.1667, 0.8333, 0.1156], ["Ga", 0.0, 0.0, 0.1156], ["Ga", 0.1667, 0.3333, 0.1156], ["Ga", 0.3333, 0.6667, 0.1156], ["Ga", 0.3333, 0.1667, 0.1156], ["Ga", 0.5, 0.5, 0.1156], ["Ga", 0.6667, 0.8333, 0.1156], ["Ga", 0.5, 0.0, 0.1156], ["Ga", 0.6667, 0.3333, 0.1156], ["Ga", 0.8333, 0.6667, 0.1156], ["Ga", 0.8333, 0.1667, 0.1156], ["N", 0.1667, 0.6667, 0.1299], ["N", 0.3333, 1.0, 0.1299], ["N", 0.1667, 0.1667, 0.1299], ["N", 0.3333, 0.5, 0.1299], ["N", 0.5, 0.8333, 0.1299], ["N", 0.5, 0.3333, 0.1299], ["N", 0.6667, 0.6667, 0.1299], ["N", 0.8333, 1.0, 0.1299], ["N", 0.6667, 0.1667, 0.1299], ["N", 0.8333, 0.5, 0.1299], ["N", 0.0, 0.8333, 0.1299], ["N", 1.0, 0.3333, 0.1299], ["Ga", 0.1667, 0.6667, 0.1734], ["Ga", 0.3333, 1.0, 0.1734], ["Ga", 0.1667, 0.1667, 0.1734], ["Ga", 0.3333, 0.5, 0.1734], ["Ga", 0.5, 0.8333, 0.1734], ["Ga", 0.5, 0.3333, 0.1734], ["Ga", 0.6667, 0.6667, 0.1734], ["Ga", 0.8333, 1.0, 0.1734], ["Ga", 0.6667, 0.1667, 0.1734], ["Ga", 0.8333, 0.5, 0.1734], ["Ga", 0.0, 0.8333, 0.1734], ["Ga", 1.0, 0.3333, 0.1734], ["N", 0.0, 0.5, 0.1877], ["N", 0.1667, 0.8333, 0.1877], ["N", 0.0, 0.0, 0.1877], ["N", 0.1667, 0.3333, 0.1877], ["N", 0.3333, 0.6667, 0.1877], ["N", 0.3333, 0.1667, 0.1877], ["N", 0.5, 0.5, 0.1877], ["N", 0.6667, 0.8333, 0.1877], ["N", 0.5, 0.0, 0.1877], ["N", 0.6667, 0.3333, 0.1877], ["N", 0.8333, 0.6667, 0.1877], ["N", 0.8333, 0.1667, 0.1877], ["Ga", 0.0, 0.5, 0.2312], ["Ga", 0.1667, 0.8333, 0.2312], ["Ga", 0.0, 0.0, 0.2312], ["Ga", 0.1667, 0.3333, 0.2312], ["Ga", 0.3333, 0.6667, 0.2312], ["Ga", 0.3333, 0.1667, 0.2312], ["Ga", 0.5, 0.5, 0.2312], ["Ga", 0.6667, 0.8333, 0.2312], ["Ga", 0.5, 0.0, 0.2312], ["Ga", 0.6667, 0.3333, 0.2312], ["Ga", 0.8333, 0.6667, 0.2312], ["Ga", 0.8333, 0.1667, 0.2312], ["N", 0.1667, 0.6667, 0.2455], ["N", 0.3333, 1.0, 0.2455], ["N", 0.1667, 0.1667, 0.2455], ["N", 0.3333, 0.5, 0.2455], ["N", 0.5, 0.8333, 0.2455], ["N", 0.5, 0.3333, 0.2455], ["N", 0.6667, 0.6667, 0.2455], ["N", 0.8333, 1.0, 0.2455], ["N", 0.6667, 0.1667, 0.2455], ["N", 0.8333, 0.5, 0.2455], ["N", 0.0, 0.8333, 0.2455], ["N", 1.0, 0.3333, 0.2455], ["H", 0.3333, 1.0, 0.2682], ["H", 0.1667, 0.1667, 0.2682], ["H", 0.3333, 0.5, 0.2682], ["H", 0.5, 0.8333, 0.2682], ["H", 0.6667, 0.6667, 0.2682], ["H", 0.6667, 0.1667, 0.2682], ["H", 0.8333, 0.5, 0.2682], ["H", 0.0, 0.8333, 0.2682], ["H", 1.0, 0.3333, 0.2682], ["O", 0.4482, 0.2395, 0.8005], ["O", 0.2053, 0.8404, 0.7909], ["O", 0.8046, 0.6825, 0.8094], ["O", 0.0184, 0.5173, 0.6655], ["O", 0.3838, 0.2561, 0.8555], ["O", 0.9982, 0.1593, 0.9137], ["Hf", 0.7106, 0.2196, 0.7635], ["Hf", 0.804, 0.4644, 0.9294], ["O", 0.2649, 0.4567, 0.7202], ["Hf", 0.645, 0.1605, 0.6936], ["O", 0.8025, 0.3088, 0.7198], ["O", 0.8334, 0.6529, 0.9558], ["Hf", 0.3164, 0.8102, 0.9329], ["O", 0.0867, 0.1953, 0.8025], ["O", 0.1658, 0.3393, 0.9591], ["O", 0.1163, 0.5562, 0.7991], ["O", 0.1918, 0.8424, 0.8985], ["Hf", 0.3412, 0.5314, 0.9306], ["O", 0.4657, 0.9489, 0.9041], ["Hf", 0.5802, 0.4088, 0.87], ["O", 0.3763, 0.3965, 0.7744], ["O", 0.8391, 0.3004, 0.8026], ["O", 0.9667, 0.0592, 0.7269], ["Hf", 0.8974, 0.1464, 0.8099], ["O", 0.213, 0.6083, 0.9125], ["Hf", 0.105, 0.635, 0.8778], ["O", 0.3414, 0.6808, 0.9613], ["O", 0.6911, 0.8263, 0.9606], ["O", 0.6627, 0.8283, 0.6661], ["O", 0.4615, 0.9888, 0.9598], ["Hf", 0.4258, 0.5698, 0.7502], ["O", 0.4934, 0.5298, 0.9583], ["O", 0.6424, 0.692, 0.7639], ["O", 0.7843, 0.8224, 0.7154], ["O", 0.9526, 0.6309, 0.9061], ["O", 0.9211, 0.896, 0.8456], ["O", 0.0441, 0.5503, 0.7225], ["O", 0.8156, 0.1131, 0.7651], ["O", 0.0532, 0.9961, 0.9566], ["O", 0.3858, 0.9755, 0.8443], ["Hf", 0.9066, 0.0028, 0.8815], ["Hf", 0.3722, 0.0295, 0.8018], ["O", 0.2783, 0.1956, 0.7212], ["O", 0.9585, 0.464, 0.9593], ["O", 0.8939, 0.356, 0.9074], ["Zr", 0.2762, 0.0386, 0.8696], ["O", 0.8465, 0.8289, 0.9096], ["Hf", 0.6987, 0.7678, 0.8346], ["O", 0.8111, 0.6276, 0.667], ["O", 0.6036, 0.5757, 0.8519], ["O", 0.7396, 0.4076, 0.8473], ["O", 0.1893, 0.3764, 0.6666], ["O", 0.0307, 0.7017, 0.8403], ["Hf", 0.443, 0.2697, 0.753], ["Hf", 0.0191, 0.8401, 0.8125], ["O", 0.1907, 0.0326, 0.8279], ["Hf", 0.5137, 0.8991, 0.8636], ["Hf", 0.9325, 0.511, 0.8165], ["O", 0.3552, 0.1853, 0.9594], ["Hf", 0.3374, 0.3473, 0.6903], ["O", 0.4992, 0.9956, 0.6666], ["O", 0.5053, 0.5076, 0.6655], ["O", 0.7902, 0.5835, 0.7226], ["O", 0.7811, 0.9347, 0.8027], ["O", 0.3455, 0.6674, 0.7727], ["O", 0.5432, 0.0639, 0.7812], ["Hf", 0.8456, 0.999, 0.6896], ["O", 0.6549, 0.9924, 0.7131], ["Zr", 0.2007, 0.1783, 0.9285], ["O", 0.6535, 0.3197, 0.9592], ["Zr", 0.0192, 0.8271, 0.9259], ["O", 0.2666, 0.085, 0.7689], ["O", 0.2913, 0.3593, 0.9082], ["O", 0.3391, 0.2087, 0.6635], ["O", 0.9648, 0.8957, 0.7702], ["O", 0.359, 0.1464, 0.9073], ["O", 0.9064, 0.162, 0.8553], ["Hf", 0.7609, 0.5947, 0.7674], ["O", 0.9955, 0.454, 0.8542], ["O", 0.1624, 0.8154, 0.9572], ["O", 0.8112, 0.1453, 0.6671], ["O", 0.1005, 0.0138, 0.895], ["O", 0.3068, 0.7343, 0.7176], ["Hf", 0.162, 0.7, 0.7567], ["O", 0.2911, 0.7105, 0.8564], ["Hf", 0.8021, 0.9216, 0.7572], ["Hf", 0.6657, 0.6883, 0.9313], ["O", 0.6973, 0.8866, 0.8705], ["O", 0.5155, 0.77, 0.8273], ["O", 0.5163, 0.6824, 0.7121], ["O", 0.6467, 0.0932, 0.8532], ["O", 0.6456, 0.2744, 0.8999], ["Hf", 0.2893, 0.2758, 0.8146], ["O", 0.8197, 0.1582, 0.9612], ["O", 0.5097, 0.4475, 0.722], ["O", 0.5399, 0.1781, 0.7286], ["O", 0.5024, 0.6744, 0.9093], ["O", 0.6687, 0.39, 0.7693], ["Hf", 0.5062, 0.1574, 0.9343], ["O", 0.1357, 0.8397, 0.7316], ["O", 0.9858, 0.9975, 0.6643], ["O", 0.9554, 0.6288, 0.7764], ["O", 0.702, 0.3351, 0.6674], ["Hf", 0.8674, 0.49, 0.6966], ["Hf", 0.4838, 0.8247, 0.6931], ["Hf", 0.1219, 0.0053, 0.7377], ["O", 0.6577, 0.5085, 0.9099], ["Hf", 0.794, 0.2749, 0.8675], ["O", 0.3044, 0.4508, 0.8293], ["Hf", 0.3078, 0.62, 0.8188], ["Hf", 0.1869, 0.5462, 0.6937], ["O", 0.3356, 0.6812, 0.6634], ["Hf", 0.9743, 0.2944, 0.9397], ["Hf", 0.6637, 0.6329, 0.6963]]}, "definitions": "The barrier for holes is the channel's valence edge less the insulator's, and that for electrons is the insulator's conduction edge less the channel's. By our own rule, the glass's valence edge passes over one filled level for every 20 anions, which in oxides usually puts it 0.2 to 0.7 eV under the highest, and with nitrogen can put it further. Its conduction edge passes over up to as many empty levels that are spread over fewer than ten atoms.", "run_times": ["r²SCAN and HSE06 on the channel's crystal (4 atoms): 11 s on 16 vCPUs (Intel Xeon).", "melt, quench and vibrations of the glass with PET-MAD, 6 runs (99 atoms): 1,699 to 2,197 s each on 4 vCPUs (AMD EPYC).", "r²SCAN relaxation of the glass in the DFT code, 6 runs (99 atoms): 256 to 1,039 s each on 16 vCPUs (AMD EPYC, Intel Xeon).", "levels of the glass in the DFT code, once with HSE06 and twice with dielectric-dependent PBE0, 6 runs (99 atoms): 452 to 1,726 s each on 16 vCPUs (AMD EPYC, Intel Xeon).", "melt and quench of the insulator on the channel with PET-MAD, 10 runs (282 atoms): 1,193 to 2,092 s each on 16 vCPUs (AMD EPYC).", "r²SCAN relaxation of the stack in the DFT code, 10 runs (372 atoms): 417 to 1,278 s each on 16 vCPUs (AMD EPYC, Intel Xeon)."]}